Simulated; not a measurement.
{"formula": "Ba2InBi4", "space_group": "I4/mmm", "property": "Bader charges", "method": {"name": "r²SCAN+rVV10, with Bader's analysis of the density", "program": "our DFT code", "known_error": "In our tests on over 100 crystals, our DFT code's and VASP's mean charges of an element differed by 0.01 e in the median, and by about 0.3 e at most, in perchlorates, where our DFT code's match a calculation with all the electrons."}, "notes": ["A Bader charge is not an oxidation state: in a salt it's usually smaller, and in an alloy it also counts how the atoms share the space.", "Our own script averages the atoms' charges, and gives any maximum of the density on a bond between two like atoms of a non-metal or metalloid to those atoms.", "Electrons between the atoms, as in an electride, count as an atom's unless the density has a maximum there.", "The values leave out spin–orbit coupling."], "values": {"mean_charges_e": {"Ba": 1.21, "In": -0.03, "Bi": -0.6}, "mean_basin_volumes_Å3": {"Ba": 28.8, "In": 29.3, "Bi": 41.9}}, "structure": {"cell": {"a": 6.886, "c": 10.743}, "sites": [["Ba", "4c", 0, 0.5, 0], ["In", "2a", 0, 0, 0], ["Bi", "8f", 0.25, 0.25, 0.25]], "relaxed_in": "r²SCAN+rVV10", "starting_structure": "a calculated one from the Alexandria database"}, "ground_state": {"method": "r²SCAN+rVV10", "program": "our DFT code", "energy_above_hull_meV_per_atom": 105, "magnetic_order": "none"}, "run_times": {"this_property": ["Our DFT code, r²SCAN+rVV10 single point with Bader charges (7 atoms, 7×7×7 k-mesh): 25 s on 4 vCPUs (Intel Xeon)."]}}